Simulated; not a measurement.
{"formula": "Rh2AuIn2", "space_group": "P4/mbm", "property": "optical response and colour of a metal", "method": {"name": "r²SCAN", "program": "dft", "known_error": "In our tests on 21 metals, its reflectance near 633 nm missed the measured one by 4 percentage points in the median, but by 19 to 28 in copper, TiN and AuAl₂, and in an earlier test by 38 in VN."}, "notes": ["The spectrum is that of independent particles, without local fields or spin–orbit coupling. The free electrons' damping isn't calculated, but taken as 0.1 eV. The transitions between bands are smeared by 0.1 eV, and their lifetimes, which would smooth peaks and dips, are left out.", "A reflectance is a flat surface's at normal incidence, and the colour is that of its mirror reflection in daylight. They and ε are means over polarisations. The film is free-standing and has that mean ε, and the sunlight is AM1.5G. The sphere is far smaller than the wavelength, and a value for a range is a mean over photon energy.", "r²SCAN puts the filled d bands of Au too high, so any transitions from them begin too low, in a true metal by some tenths of an eV.", "The lowest plasmon is taken as the first energy at which ε₁ rises through zero with an ε₂ under 2, or under 5 if that zero is sharp. The strongest peak of energy loss can lie far higher. Over 8 eV ε₁ often grazes zero, so the plasmon can be many eV wide, and another zero could have counted. Its energy hasn't been tested against measurement."], "structure": {"cell": {"a": 7.417, "c": 3.191}, "sites": [["Rh", "4g", 0.1369, 0.6369, 0], ["Au", "2a", 0, 0, 0], ["In", "4h", 0.3381, 0.8381, 0.5]], "relaxed_in": "r²SCAN", "starting_structure": "a calculated one from the Alexandria database"}, "values": {"unscreened_plasma_energy_of_free_electrons_eV": 4.4, "least_unscreened_plasma_energy_over_polarisations_eV": 4.35, "polarisation_of_plasmon_and_onset": "none, as they are those of the mean ε", "lowest_plasmon_eV": 11.41, "interband_onset_eV": null, "reflectance_percent": {"450 nm": 41, "550 nm": 54, "633 nm": 57, "650 nm": 57}, "permittivity_at_633_nm": {"ε1": -4.1, "ε2": 15}, "interband_ε2": {"0.5 eV": 57, "0.75 eV": 42, "1 eV": 29, "1.25 eV": 24, "1.5 eV": 23, "2 eV": 15, "3 eV": 9.5, "5 eV": 10}, "plasmonic_quality_−ε1/ε2_at_633_nm": 0.27, "colour_CIELAB": {"L*": 78, "a*": 0, "b*": 12, "C*": 12}, "sunlight_absorbed_by_an_opaque_piece_percent": 42, "daylight_through_a_10_nm_film_percent": 33, "width_of_hyperbolic_range_eV": 0.0, "absorption_of_a_small_sphere_in_water_um2_per_um3": {"400 to 700 nm": 21, "700 to 1350 nm": 6.2}, "mean_interband_ε2_from_800_to_2500_nm": 33}, "ground_state": {"method": "r²SCAN", "program": "dft", "energy_above_hull_meV_per_atom": 95, "magnetic_order": "none"}, "notes_on_the_results": {"notes": ["The free electrons' plasma energy is 4.40 eV (4.3 across c and 4.5 along c). The mean ε₁ first rises through zero at 2.71 eV, but with an ε₂ of 9.6 that is too damped to count as a plasmon. The lowest zero that is sharp, or has little loss, is the plasmon at 11.41 eV.", "Up to 8 eV, the mean ε₂ of the transitions between bands has a local peak of 10 at 5.0 eV. It is already over 1 at 0.3 eV, the lowest energy that is looked at, so no onset is given. A clear window, in which it stays under 1 just above the plasmon, is looked for only where the plasmon lies under 5 eV.", "At 633 nm, by axis, ε is −8.5 + 15i across c and 4.6 + 16i along c. Depending on the polarisation, it reflects 63% across c and 46% along c, a contrast of 17 points.", "The absorption of a small sphere of it in water has no strong, clear peak between 0.5 and 5 eV, but rises to 44 μm² per μm³ by 5 eV. The sphere's plasmon needs ε₁ near −3.5 and a small ε₂.", "From 1.53 eV to 2.19 eV, ε₁ is negative for one polarisation and positive for another, and that is the widest of several such stretches. But to count as hyperbolic it has to be larger in size than ε₂ in both, and no such range is 0.05 eV wide. Within that stretch it comes nearest at 1.96 eV, where ε is −8.5 + 15i across c and 4.6 + 16i along c."]}, "run_times": {"this_property": ["r²SCAN single point with independent-particle optics (10 atoms, 350 k-points, 175-point k-mesh for the optics, 154 bands, k·p interpolation between the k-points): 2.0 min on 4 vCPUs (Intel Xeon)."]}}